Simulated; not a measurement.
{"formula": "K2S2", "space_group": "P-62m", "property": "lattice thermal conductivity", "of": {"temperature_K": 300}, "method": {"name": "the phonons' Boltzmann equation with three-phonon, four-phonon and isotope scattering, and wave-like tunnelling between branches, on forces from r²SCAN+rVV10", "program": "The DFT code, phono3py 4.13 and FourPhonon 1.3, with our own scripts for the force constants", "known_error": "In our test of r²SCAN near 300 K on 44 crystals that are bonded in three dimensions, it lay typically 13% above single crystals' measured values and 50% above polycrystals', and one in ten was off by a factor of 2."}, "notes": ["The conductivity is a mean over directions, for the perfect lattice as it is at 0 K, whether or not that survives to this temperature.", "The force constants were fitted to the forces in 90 randomly displaced supercells, with Born charges found by perturbation theory with r²SCAN.", "The strongest bonds set the cubic forces' share, which says little of a loosely held atom.", "The carriers' medians are weighted by the heat that each mode carries, and that of the free path needn't be the product of the other two. These medians follow whichever modes still carry the heat, so more scattering can raise them.", "Branches are counted from the lowest at each wavevector.", "The phonons' mesh has 891 wavevectors, and a listed mode's share of the heat is that of all its equivalent wavevectors together. The modes nearest Γ also stand for the longer waves that the mesh misses, so their shares, and those of the lowest frequencies, depend on the mesh.", "Tunnelling between branches is in the conductivity, and is left out of the shares of the heat and of the medians.", "An element's sites are numbered in the order in which the structure lists them.", "Wavevectors q are in the reciprocal axes of the conventional cell.", "The remaining notes are on the crystal's structure and ground state.", "The gap in r²SCAN+rVV10 is typically 20 to 30% too narrow, by our tests."], "values": {"conductivity_W_per_m_K": 1.8, "conductivity_by_axis_W_per_m_K": {"a": 2.0, "b": 2.0, "c": 1.6}, "isotopically_pure_conductivity_W_per_m_K": 1.8, "conductivity_in_100_nm_grains_W_per_m_K": 1.5, "conductivity_by_axis_within_one_100_nm_grain_W_per_m_K": {"a": 1.6, "b": 1.6, "c": 1.3}, "frequency_below_which_heat_is_carried_in_100_nm_grains_cm-1": {"50%": 62, "90%": 122}, "percent_of_heat_by_the_lowest_three_branches_in_100_nm_grains": 58, "lattice_thermal_diffusivity_mm2_per_s": 1.4, "isochoric_heat_capacity_MJ_per_m3_K": 1.31, "heat_carriers": {"median_free_path_nm": 12, "median_speed_km_per_s": 2.2, "median_lifetime_ps": 4.8, "percent_of_heat_capacity_that_carries_half_the_heat": 1.9}, "frequency_below_which_heat_is_carried_cm-1": {"50%": 49, "90%": 113}, "percent_of_heat_by_frequency_cm-1": {"0 to 20": 14, "20 to 40": 25, "40 to 60": 19, "60 to 80": 20, "80 to 100": 8, "100 to 120": 6, "120 to 140": 3, "140 to 160": 3, "over 160": 3}, "percent_of_heat_by_branch": {"1": 28, "2": 12, "3": 26, "4": 4, "5": 3, "6": 3, "7 to 36": 23}, "modes_that_carry_the_most_heat": [{"branch": 1, "at": "q = (1/9, 0, 1/11)", "equivalent_wavevectors": 12, "frequency_cm-1": 16, "speed_km_per_s": 2.2, "lifetime_ps": 79, "percent_of_heat": 5.8}, {"branch": 3, "at": "q = (1/9, 0, 0)", "equivalent_wavevectors": 6, "frequency_cm-1": 22, "speed_km_per_s": 4.3, "lifetime_ps": 34, "percent_of_heat": 5.3}, {"branch": 1, "at": "q = (1/9, 0, 0)", "equivalent_wavevectors": 6, "frequency_cm-1": 11, "speed_km_per_s": 2.2, "lifetime_ps": 100, "percent_of_heat": 4.2}, {"branch": 3, "at": "q = (1/9, 0, 1/11)", "equivalent_wavevectors": 12, "frequency_cm-1": 32, "speed_km_per_s": 4.3, "lifetime_ps": 7.4, "percent_of_heat": 2.1}, {"branch": 3, "at": "q = (0, 0, 1/11)", "equivalent_wavevectors": 2, "frequency_cm-1": 21, "speed_km_per_s": 3.9, "lifetime_ps": 41, "percent_of_heat": 2.1}, {"branch": 3, "at": "q = (1/9, 1/9, 0)", "equivalent_wavevectors": 6, "frequency_cm-1": 38, "speed_km_per_s": 4.3, "lifetime_ps": 12, "percent_of_heat": 1.6}, {"branch": 2, "at": "q = (1/9, 0, 1/11)", "equivalent_wavevectors": 12, "frequency_cm-1": 17, "speed_km_per_s": 2.4, "lifetime_ps": 14, "percent_of_heat": 1.3}, {"branch": 3, "at": "q = (2/9, 1/9, 1/11)", "equivalent_wavevectors": 24, "frequency_cm-1": 62, "speed_km_per_s": 3.9, "lifetime_ps": 3.8, "percent_of_heat": 1.3}], "heat_capacity_weighted_anharmonic_linewidth_percent_of_frequency": 3.6, "cubic_forces_at_classical_thermal_displacements_percent_of_harmonic": 29, "four_phonon_percent_of_heat_carrying_phonons_scattering": 14, "tunnelling_percent_of_conductivity": 14}, "structure": {"cell": {"a": 8.45, "c": 5.779}, "sites": [["K", "3f", 0.3074, 0, 0], ["K", "3g", 0.6422, 0, 0.5], ["S", "2e", 0, 0, 0.3164], ["S", "4h", "1/3", "2/3", 0.185]], "relaxed_in": "r²SCAN+rVV10", "starting_structure": "a calculated one from the Materials Project"}, "ground_state": {"method": "r²SCAN+rVV10", "program": "dft", "energy_above_hull_meV_per_atom": 0, "magnetic_order": "none"}, "notes_on_the_results": {"notes": ["The conductivity would be 18% higher without four-phonon scattering, and unchanged in the relaxation-time approximation.", "Our own correction for the longest sound waves, which phono3py's mesh samples poorly, gives 8% of the conductivity.", "The grains' walls are taken to scatter every phonon. The conductivity in grains includes 0.26 W/(m K) of tunnelling, which was calculated again with the walls' scattering added to the modes' widths. The values by axis within one grain include tunnelling.", "Tunnelling isn't calculated again for the mean values without four-phonon scattering and with one isotope of each element, but is held at 0.26 W/(m K).", "By the fitted force constants, the lowest optical mode at Γ is 82 cm⁻¹, with 64% of its kinetic energy on K (57% on K1) and 36% on S (24% on S1 and 12% on S2); and the lowest mode of the waves that double the cell, at M, is 53 cm⁻¹, moving the atoms mostly perpendicular to c, with 53% of its kinetic energy on K (28% on K1 and 26% on K2) and 47% on S (43% on S2). A mode can be low because its atoms are heavy, so these shares needn't show which atom is held most loosely.", "A separate calculation of its harmonic spectrum, by frozen waves, found no imaginary mode at its own wavevectors."]}, "run_times": {"this_property": ["Drawing of randomly displaced supercells: 2 s on 4 vCPUs (AMD EPYC).", "r²SCAN+rVV10 single point, 94 runs: from 8 s (48 atoms, 3 k-points) to 29 s (60 atoms, 2×2×2 k-mesh) on 16 vCPUs (AMD EPYC), summing to 21 min.", "r²SCAN DFPT permittivity and Born charges with their ground state (12 atoms, 80 k-points, further k-points of its own for the field's response): 20 s on 16 vCPUs (AMD EPYC).", "phono3py and FourPhonon, phonon Boltzmann transport with three-phonon scattering and randomly sampled four-phonon processes, after a fit of force constants to given forces (12 atoms, 891 three-phonon q-points): 2.3 min on 16 vCPUs (AMD EPYC).", "Together these used 6.3 vCPU-hours."]}}